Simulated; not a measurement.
{"formula": "La3NbO7", "space_group": "Cmcm", "property": "a calculation that gave no result", "of": {"calculation": "a search for hops corrected by DFT", "settings": {"ion": "O", "by": "vacancy", "directions": 1}}, "method": {"name": "a search for hops corrected by DFT, for the crystal as relaxed in r²SCAN", "program": "UPET 0.3.1, and the DFT code"}, "notes": ["The remaining notes are on the crystal's structure and ground state.", "A measured crystal that otherwise matches it is reported with a distortion to a lower symmetry, which the calculated one lacks.", "In a wide-gap oxide of Ti, V, Nb, Ta, Mo or W, the gap in r²SCAN is typically 0 to 15% below the measured edge of absorption, by our tests."], "structure": {"cell": {"a": 11.195, "b": 7.56, "c": 7.785}, "sites": [["La", "4a", 0, 0, 0], ["La", "8g", 0.2258, 0.3004, 0.25], ["Nb", "4b", 0, 0.5, 0], ["O", "4c", 0, 0.4352, 0.25], ["O", "8g", 0.13, 0.0254, 0.25], ["O", "16h", 0.1244, 0.3148, 0.5339]], "relaxed_in": "r²SCAN", "starting_structure": "a calculated one from the Materials Project"}, "ground_state": {"method": "r²SCAN", "program": "dft", "energy_above_hull_meV_per_atom": 0, "magnetic_order": "none"}, "notes_on_the_results": {"notes": ["No barrier is given for O by vacancies, since one candidate hop's saddle wasn't reached or wasn't sought, and the learned potential's rough energy halfway along it leaves open that this hop gives a lower path. The search ran in the learned potential PET-MAD, in a supercell of 88 atoms that repeats every 10.9 Å, with the crystal's lattice held. The vacancy is made by removing O²⁻, against a uniform background charge. In PET-MAD the perfect supercell is slightly unstable: relaxed from small random shifts, its atoms end up to 0.21 Å from their sites, and its energy falls by 2.0 meV per atom, or 0.18 eV in all. The hops are those of the distorted supercell, with one of each kind standing for the rest. As the potential relaxes it in this supercell, without DFT, the vacancy is split, with one O between two empty sites, O3 and O3, that lie 2.85 Å apart (that O has 1 Nb at 1.92 Å and 3 La at 2.58 to 2.84 Å). It is 0.37 eV higher at O2 and 1.30 eV higher at O1. A plain vacancy at O3 isn't stable. In r²SCAN, the split form on O3/O3 is the lowest, and O2 is 0.61 eV higher. Energies are counted from the vacancy's lowest form, and the potential's values, in the same supercell, are in brackets. Those, and the lengths of the hops, come from structures that the potential relaxed and DFT didn't. The vacancy's hop calculated in r²SCAN is one from the split form on O3/O3 to O2, in which 2 atoms move together, by 3.11 and 1.86 Å, with its saddle at 0.81 eV (0.65). The potential's own energies, on structures that it relaxed and DFT didn't, give 0.65 eV in this supercell. Taken as they stand, DFT's give a path along c at 0.81 eV. That figure fails a check, so it may be far off, and doesn't count as a value. The path also needs 1 other kind of hop, with a lower saddle, which only the potential calculated. In the supercell the potential has 0.65 eV for the saddle that limits its own easiest path, and on the same structures, with no atom moved, a second potential, PET-OMat, has 0.70 eV."]}, "run_times": {"this_calculation": ["The learned potential PET-MAD, relaxations and nudged elastic bands for a vacancy's hops (87 atoms, at least 24 paths, minima and saddles relaxed again with 263 atoms): 64 min on 16 vCPUs (Intel Xeon).", "The learned potential PET-MAD, finite-difference Hessian to precondition DFT's steps, 3 runs (87 atoms): 69 s to 1.9 min each on 4 vCPUs, summing to 4.2 min.", "r²SCAN single point, 8 runs (87 atoms, 1 k-point, charged cell): 24 to 35 s each on 4 vCPUs (AMD EPYC), summing to 4.0 min.", "Together these used 18 vCPU-hours."]}}